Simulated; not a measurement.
{"formula": "Rb2MoBrCl6", "space_group": "P1", "property": "refractive index and optical absorption", "method": {"name": "r²SCAN+U+rVV10 by independent particles, moved to HSE06's gap, without excitons, local fields, phonons or spin–orbit coupling", "program": "dft", "known_error": "We have no test on magnets, and in our tests on 54 other crystals with direct gaps over 1.2 eV, it missed the refractive index measured below the gap by 3% on average."}, "notes": ["In a magnet one shift for all transitions is crude, and those within an ion's own shell, which colour many such crystals, are missing.", "The onsets share the error of HSE06's gap. In our one test on a magnet of a 4d or 5d metal HSE06's gap was about 2 eV wider than the measured one, and in 44 magnetic insulators of 3d metals it missed by 0.7 eV on average.", "Coordinates of k are in the reciprocal axes of the conventional cell.", "The remaining notes are on the crystal's structure and ground state.", "r²SCAN+U+rVV10 can choose the wrong magnetic order, or give one to a crystal that really has none."], "caution": "The crystal's structure or ground state is in some doubt; see the notes after the results.", "structure": {"cell": {"a": 6.136, "b": 6.641, "c": 8.073, "alpha": 90.15, "beta": 71.46, "gamma": 89.67}, "sites": [["Rb", "1a", 0, 0, 0], ["Rb", "1a", 0.315, 0.452, 0.2884], ["Mo", "1a", 0.5346, 0.9154, 0.5465], ["Br", "1a", 0.9003, 0.5076, 0.0869], ["Cl", "1a", 0.1879, 0.7315, 0.6423], ["Cl", "1a", 0.333, 0.2191, 0.6469], ["Cl", "1a", 0.5731, 0.8829, 0.833], ["Cl", "1a", 0.4731, 0.9542, 0.2661], ["Cl", "1a", 0.7361, 0.6099, 0.4606], ["Cl", "1a", 0.8841, 0.0914, 0.4402]], "relaxed_in": "r²SCAN+U+rVV10 (U = 2.7 eV on Mo)", "starting_structure": "a calculated one from the Alexandria database"}, "values": {"refractive_index_at_long_wavelengths": 2.16, "electronic_permittivity": 4.69, "refractive_index_at_589_nm": 1.85, "refractive_index_at_589_nm_by_polarisation": {"at 50° from c": 1.76, "at 40° from c": 1.87, "at 46° from a": 2.08}, "birefringence_at_long_wavelengths": 0.684, "birefringence_at_589_nm": 0.315, "abbe_number": null, "onset_of_direct_absorption_at_1_per_μm_eV": 1.06, "onset_above_band_gap_eV": 0.01, "onset_of_direct_absorption_at_10_per_μm_eV": 1.18, "direct_absorption_at_589_nm_per_μm": 9.5, "efficiency_of_an_ideal_solar_cell_0.5_μm_thick_by_direct_absorption_percent": 27.4}, "ground_state": {"method": "r²SCAN+U+rVV10", "program": "dft", "energy_above_hull_meV_per_atom": 141, "magnetic_order": "ferromagnetic", "kind_of_order_is_decided_in_this_method": false}, "notes_on_the_results": {"notes": ["Every transition is moved up by 0.47 eV, which makes the least direct gap 1.06 eV, as in HSE06. That is also its band gap, to within 0.02 eV.", "The transition across r²SCAN+U+rVV10's least direct gap, at a point near k = (0.04, −0.39, 0.34), is weak: its Kane energy 2|p|²/m is 0.04 eV, as a mean over polarisations. No transition at that point up to 3.0 eV higher has a mean Kane energy of 1 eV.", "Some polarisation reaches 1 per μm at 1.06 eV, and at 1.72 eV all of them do, a spread of 0.67 eV. The first polarisation lies at 42° from c and the last at 10° from c, 50° apart. In between, the strongest absorption falls back to 0.01 per μm, at 1.54 eV.", "Up to 8 eV, the mean ε₂, smoothed by 0.1 eV, has 6 peaks, of which the lowest in energy and the most prominent are 5.0 at 1.3 eV, 2.1 at 1.9 eV, 2.2 at 5.5 eV and 2.3 at 7.0 eV.", "Light of 589 nm lies above the direct gap, so the index there is the real part of a complex one, which we haven't tested and which can change fast with the wavelength. The mean index doesn't rise from 656 nm to 486, where it is 1.97 and 1.84, so it has no Abbe number.", "Sunlight (AM1.5G) offers 45.8 mA/cm² above the band gap of 1.05 eV, of which a film 500 nm thick on a mirror, with no reflection at its front, absorbs 39.6. With only the radiative loss of a perfect absorber with that gap, a film's efficiency would be 27.4%.", "The remaining notes are on the crystal's structure and ground state.", "The crystal's relaxation moved far from the starting structure.", "The magnetic order is undecided, since the lowest states are too close to rank with confidence.", "The gap in r²SCAN+U+rVV10 may be too narrow, but a U on Mo or W can also open a gap in a crystal that is really a metal."]}, "run_times": {"this_property": ["HSE06 single point with band energies, 2 runs (10 atoms, 32 k-points, bands at 6 k-points, spin-polarised): 98 s to 1.7 min each on 16 vCPUs (Intel Xeon).", "PBEsol+U single point, 5 runs (10 atoms, 12 k-points, spin-polarised): 12 to 14 s each on 4 vCPUs (Intel Xeon), summing to 66 s.", "PBEsol+U search for the lowest filling of the orbitals (10 atoms, 12 k-points, spin-polarised, light settings): 49 s on 4 vCPUs (Intel Xeon).", "r²SCAN+U+rVV10 single point with independent-particle optics (10 atoms, 144 k-points, 36-point k-mesh for the optics, 101 bands, k·p interpolation between the k-points, spin-polarised): 94 s on 16 vCPUs (Intel Xeon).", "r²SCAN+U+rVV10 single point with independent-particle optics (10 atoms, 144 k-points, 1 k-point for the optics, 22 empty bands, spin-polarised): 2.4 min on 16 vCPUs (Intel Xeon).", "Together these used 2.1 vCPU-hours."]}}